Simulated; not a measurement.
{"formula": "HfTiInN", "space_group": "P-3m1", "property": "optical response and colour of a metal", "method": {"name": "r²SCAN", "program": "dft", "known_error": "In our tests on 21 metals, its reflectance near 633 nm missed the measured one by 4 percentage points in the median, but by 19 to 28 in copper, TiN and AuAl₂, and in an earlier test by 38 in VN."}, "notes": ["The spectrum is that of independent particles, without local fields or spin–orbit coupling. The free electrons' damping isn't calculated, but taken as 0.1 eV. The transitions between bands are smeared by 0.1 eV, and their lifetimes, which would smooth peaks and dips, are left out.", "A reflectance is a flat surface's at normal incidence, and the colour is that of its mirror reflection in daylight. They and ε are means over polarisations. The film is free-standing and has that mean ε, and the sunlight is AM1.5G. The sphere is far smaller than the wavelength, and a value for a range is a mean over photon energy.", "The lowest plasmon is taken as the first energy at which ε₁ rises through zero with an ε₂ under 2, or under 5 if that zero is sharp. The strongest peak of energy loss can lie far higher. Over 8 eV ε₁ often grazes zero, so the plasmon can be many eV wide, and another zero could have counted. Its energy hasn't been tested against measurement."], "structure": {"cell": {"a": 3.164, "c": 14.38}, "sites": [["Hf", "2d", "1/3", "2/3", 0.089], ["Ti", "2d", "1/3", "2/3", 0.4261], ["In", "2d", "1/3", "2/3", 0.7377], ["N", "1a", 0, 0, 0], ["N", "1b", 0, 0, 0.5]], "relaxed_in": "r²SCAN", "starting_structure": "a calculated one, made by putting other elements into a structure from the Materials Project or the Crystallography Open Database and relaxing it with the learned potential PET-OMat"}, "values": {"unscreened_plasma_energy_of_free_electrons_eV": 3.23, "least_unscreened_plasma_energy_over_polarisations_eV": 2.26, "polarisation_of_plasmon_and_onset": "across c", "lowest_plasmon_eV": 14.56, "interband_onset_eV": null, "reflectance_percent": {"450 nm": 51, "550 nm": 54, "633 nm": 55, "650 nm": 55}, "permittivity_at_633_nm": {"ε1": 2.9, "ε2": 24}, "interband_ε2": {"0.5 eV": 38, "0.75 eV": 36, "1 eV": 27, "1.25 eV": 27, "1.5 eV": 26, "2 eV": 24, "3 eV": 14, "5 eV": 11}, "colour_CIELAB": {"L*": 79, "a*": -1, "b*": 3, "C*": 3}, "sunlight_absorbed_by_an_opaque_piece_percent": 45, "daylight_through_a_10_nm_film_percent": 21, "width_of_hyperbolic_range_eV": 0.0, "absorption_of_a_small_sphere_in_water_um2_per_um3": {"400 to 700 nm": 14, "700 to 1350 nm": 4.7}, "mean_interband_ε2_from_800_to_2500_nm": 30}, "ground_state": {"method": "r²SCAN", "program": "dft", "energy_above_hull_meV_per_atom": 15, "magnetic_order": "none"}, "notes_on_the_results": {"notes": ["The free electrons' plasma energy is 3.23 eV (3.6 across c and 2.3 along c). The plasmon is given for light polarised across c, where the crystal conducts best. That polarisation's ε₁ first rises through zero at 0.76 eV, but with an ε₂ of 35 that is too damped to count as a plasmon. The lowest zero that is sharp, or has little loss, is the plasmon at 14.56 eV.", "Up to 8 eV, the mean ε₂ of the transitions between bands has a local peak of 12 at 4.8 eV. For light polarised across c, the ε₂ of the transitions between bands is already over 1 at 0.3 eV, the lowest energy that is looked at, so no onset is given. A clear window, in which it stays under 1 just above the plasmon, is looked for only where the plasmon lies under 5 eV.", "At 633 nm, depending on the polarisation, it reflects 57% across c and 51% along c, a contrast of 7 points by the unrounded values.", "Between 0.5 and 5 eV, a small sphere of it in water absorbs with its most prominent peak at 4.02 eV, where its cross-section for each volume is 43 μm² per μm³ and ε is −0.01 + 7.7i for the polarisation that absorbs most. The sphere's plasmon needs ε₁ near −3.5 and a small ε₂.", "From 2.02 eV to 3.63 eV, ε₁ is negative for one polarisation and positive for another, and that is the widest of several such stretches. But to count as hyperbolic it has to be larger in size than ε₂ in both, and no such range is 0.05 eV wide. Within that stretch it comes nearest at 3.32 eV, where ε is −1.9 + 11i across c and 1.5 + 12i along c."]}, "run_times": {"this_property": ["r²SCAN single point with independent-particle optics (8 atoms, 576 k-points, 59 empty bands, k·p interpolation between the k-points): 20 min on 4 vCPUs (Intel Xeon 6975P-C)."]}}